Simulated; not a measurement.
{"formula": "YNi6Si6", "space_group": "P-4b2", "property": "orbital make-up of the electronic states", "method": {"name": "r²SCAN, with Löwdin's projections of the states", "program": "our DFT code", "known_error": "In our tests on 61 crystals, our DFT code and VASP agreed within 0.05 eV on a centre and 1 point on a share nine times in ten, but another choice of orbitals often changes a share by 10 to 60% of itself, and typically moves a centre by 0.1 eV, or by 0.3 for an early metal's d and 0.7 for a metal's p."}, "notes": ["Our DFT code projects the states on free atoms' orbitals, made orthogonal by Löwdin's method, and our own script averages over energy, so counts and shares are approximate.", "A shell's centre is the mean energy of the middle 80% of its filled states, over all its element's atoms, and its marks are the means around their 10% and 90% points. Its count includes its share of the bonds, so a formally empty shell has one too.", "Energies are from the Fermi level, and states are counted down to −12 eV, or −17 for Y 4d and Si 3p. A shell may have gaps between its marks, so its centre is a mean and needn't be a level. Weight in a distant band can pull a mark far out, and the centre too.", "Densities of states are of both spins, and are converged to about 5%, except beside narrow peaks and in dips. Those at the Fermi level are averaged over about 0.1 eV, so beside a steep edge they take in its tail.", "The rest of the states lies in shells that aren't named, such as most elements' outer s, or in no orbital, as between the atoms. Most metals' empty p shells aren't projected on, so their neighbours' counts and shares take in part of that weight.", "The d shell of Y is wide enough to take in part of the neighbours' states, so its weight in the filled states and at the Fermi level can be too high."], "caution": "The crystal's structure or ground state is in some doubt; see the notes after the results.", "values": {"filled_shells": {"Y 4d": {"electrons_per_atom": 2.3, "centre_eV": -3.36, "lower_mark_eV": -8.9, "upper_mark_eV": -0.6}, "Ni 3d": {"electrons_per_atom": 8.9, "centre_eV": -2.69, "lower_mark_eV": -4.6, "upper_mark_eV": -1.2}, "Si 3p": {"electrons_per_atom": 3.0, "centre_eV": -5.02, "lower_mark_eV": -9.5, "upper_mark_eV": -1.4}}, "states_at_the_fermi_level_per_eV_per_atom": 0.27, "mean_states_per_eV_per_atom_in_ranges_from_the_fermi_level": {"−1.5 to 0 eV": 0.57, "−0.3 to 0 eV": 0.31, "0 to 0.3 eV": 0.16, "0 to 1.5 eV": 0.25}, "shares_at_the_fermi_level_percent": {"Ni 3d": 54, "Si 3p": 28, "Y 4d": 10, "the rest": 8}, "states_at_the_fermi_level_per_eV_per_atom_of_its_element": {"Y 4d": 0.35, "Ni 3d": 0.31, "Si 3p": 0.16}}, "structure": {"cell": {"a": 7.674, "c": 11.092}, "sites": [["Y", "2c", 0, 0.5, 0], ["Y", "2d", 0, 0.5, 0.5], ["Ni", "8i", 0.0571, 0.3107, 0.249], ["Ni", "8i", 0.1246, 0.8647, 0.9266], ["Ni", "8i", 0.158, 0.1773, 0.6237], ["Si", "8i", 0.0694, 0.7119, 0.7491], ["Si", "8i", 0.1093, 0.1372, 0.4209], ["Si", "8i", 0.1573, 0.8313, 0.1311]], "relaxed_in": "r²SCAN", "starting_structure": "a calculated one from the Materials Cloud three-dimensional crystals database, as copied in the data set Massive Atomic Diversity"}, "ground_state": {"method": "r²SCAN", "program": "our DFT code", "energy_above_hull_meV_per_atom": 0, "magnetic_order": "none"}, "notes_on_the_results": {"notes": ["Within 1.5 eV of the Fermi level the density of states, per eV and atom and averaged over about 0.1 eV, is highest (1.14) at the lower end of that range. Within 1.5 eV of the Fermi level it is lowest (0.099) at +0.35 eV.", "The remaining notes are on the crystal's structure and ground state.", "Learned potentials relaxed some other structures of this formula and put them higher, and DFT didn't calculate them, so one may still be lower."]}, "run_times": {"this_property": ["Our DFT code, r²SCAN single point with density of states (52 atoms, 100 k-points, 486-point k-mesh for the density of states): 6.2 min on 16 vCPUs (AMD EPYC)."]}}